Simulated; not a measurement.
{"formula": "BaPtCuGa5", "space_group": "Imm2", "property": "optical response and colour of a metal", "method": {"name": "r²SCAN", "program": "dft", "known_error": "In our tests on 21 metals, its reflectance near 633 nm missed the measured one by 4 percentage points in the median, but by 19 to 28 in copper, TiN and AuAl₂, and in an earlier test by 38 in VN."}, "notes": ["The spectrum is that of independent particles, without local fields or spin–orbit coupling. The free electrons' damping isn't calculated, but taken as 0.1 eV. The transitions between bands are smeared by 0.1 eV, and their lifetimes, which would smooth peaks and dips, are left out.", "A reflectance is a flat surface's at normal incidence, and the colour is that of its mirror reflection in daylight. They and ε are means over polarisations. The film is free-standing and has that mean ε, and the sunlight is AM1.5G. The sphere is far smaller than the wavelength, and a value for a range is a mean over photon energy.", "The lowest plasmon is taken as the first energy at which ε₁ rises through zero with an ε₂ under 2, or under 5 if that zero is sharp. The strongest peak of energy loss can lie far higher. Over 8 eV ε₁ often grazes zero, so the plasmon can be many eV wide, and another zero could have counted. Its energy hasn't been tested against measurement."], "values": {"unscreened_plasma_energy_of_free_electrons_eV": 4.81, "least_unscreened_plasma_energy_over_polarisations_eV": 4.06, "polarisation_of_plasmon_and_onset": "along a", "lowest_plasmon_eV": 12.7, "interband_onset_eV": null, "reflectance_percent": {"450 nm": 61, "550 nm": 64, "633 nm": 64, "650 nm": 64}, "permittivity_at_633_nm": {"ε1": -9.2, "ε2": 25}, "interband_ε2": {"0.5 eV": 56, "0.75 eV": 49, "1 eV": 48, "1.25 eV": 40, "1.5 eV": 30, "2 eV": 24, "3 eV": 11, "5 eV": 6.5}, "plasmonic_quality_−ε1/ε2_at_633_nm": 0.37, "colour_CIELAB": {"L*": 84, "a*": 0, "b*": 3, "C*": 3}, "sunlight_absorbed_by_an_opaque_piece_percent": 34, "daylight_through_a_10_nm_film_percent": 21, "width_of_hyperbolic_range_eV": 0.0, "absorption_of_a_small_sphere_in_water_um2_per_um3": {"400 to 700 nm": 15, "700 to 1350 nm": 4.1}, "mean_interband_ε2_from_800_to_2500_nm": 44}, "structure": {"cell": {"a": 4.223, "b": 7.167, "c": 10.201}, "sites": [["Ba", "2a", 0, 0, 0], ["Pt", "2b", 0, 0.5, 0.2241], ["Cu", "2b", 0, 0.5, 0.7592], ["Ga", "2b", 0, 0.5, 0.9868], ["Ga", "4d", 0, 0.1883, 0.3454], ["Ga", "4d", 0, 0.192, 0.6544]], "relaxed_in": "r²SCAN", "starting_structure": "a calculated one from the Open Quantum Materials Database"}, "ground_state": {"method": "r²SCAN", "program": "dft", "energy_above_hull_meV_per_atom": 42, "magnetic_order": "none"}, "notes_on_the_results": {"notes": ["The free electrons' plasma energy is 4.81 eV (5.3 along a, 4.1 along b and 4.9 along c). The plasmon is given for light polarised along a, where the crystal conducts best. With the transitions between bands, the lowest plasmon lies at 12.70 eV, where that polarisation's ε₁ rises through zero and ε₂, with the free electrons' part, is 0.62.", "For light polarised along a, the ε₂ of the transitions between bands is already over 1 at 0.3 eV, the lowest energy that is looked at, so no onset is given. A clear window, in which it stays under 1 just above the plasmon, is looked for only where the plasmon lies under 5 eV.", "At 633 nm, by axis, ε is −13 + 25i along a, −1.5 + 22i along b and −13 + 28i along c. Depending on the polarisation, it reflects 68% along a, 57% along b and 68% along c, a contrast of 12 points by the unrounded values.", "The absorption of a small sphere of it in water has no strong, clear peak between 0.5 and 5 eV, but rises to 80 μm² per μm³ by 5 eV. The sphere's plasmon needs ε₁ near −3.5 and a small ε₂."]}, "run_times": {"this_property": ["r²SCAN single point with independent-particle optics (8 atoms, 360 k-points, 112 bands, k·p interpolation between the k-points): 2.0 min on 4 vCPUs (AMD EPYC)."]}}